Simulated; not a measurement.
{"material": "amorphous SnO₂", "defect": "W in place of Sn", "method": "These results are calculated by density functional theory, in the hybrid HSE06 unless a key names another functional. The film is modelled by 6 periodic cells, with no surface, which were chosen from 8 for a low energy and a wide gap. First the learned potential PET-MAD-S 1.6 quenched them from the melt at about 60 K/ps, with springs to keep hot anions from pairing. r²SCAN then aged each by keeping whichever of over 100 local disturbances lowered it, and r²SCAN+rVV10 relaxed it to zero stress. Plain r²SCAN then relaxed its atoms once more. Each site is a random Sn atom of a cell. The film only relaxes about the defect, and isn't melted or annealed with it, so an impurity that was there during growth may be bonded otherwise. Our plane-wave PAW DFT code relaxed each charge at fixed volume and spin, first in r²SCAN (500 eV) from distorted starts and from the neighbouring charges' structures, and then in HSE06 (450 eV) from the best of those, at the k-point (¼, ¼, ¼), with Γ too for the band edges. Spin–orbit coupling and zero-point motion are left out. Charged cells have Kumagai and Oba's correction, and vertical levels that of Gake et al., both in our own code, with the film's dielectric constants from perturbation theory in r²SCAN, at Γ in one to three of its cells.", "known_error": "In our tests, mostly on vacancies, H and main-group guests in oxides and nitrides, a site's thermodynamic level in HSE06 moved by 0.05 eV in VASP at the same structures (root mean square), by 0.2 in a cell four times as large, and by 0.2 with 60% more starts, which moved a mean of six sites by 0.1. Most hardly moved, and a few by 1 eV or more. Those starts moved HSE06's vertical levels by 0.4 eV, and formation energies in both HSE06 and r²SCAN by 0.2, apart from two sites in Si₃N₄. Where we compared them, HSE06's gaps of such cells lay from about 1.5 eV under measured ones (SiO₂ and AlN) to about 1 over (Nb₂O₅), so whether a level near an edge is in a real film's gap isn't settled.", "check_against_measurements": "In HSE06, eleven vertical levels in amorphous oxides were 0.9 eV from measured absorption, photoemission and detrapping energies (root mean square), which misses our bar of 0.6, though an absorption also has the attraction that these leave out. The error in a change was 1.2 eV, against 2.1 for predicting none. HSE06's thermodynamic levels in two silicate glasses failed against redox potentials in melts: under 80% of pairs were in order, and changes were worse than predicting none. A melt compensates each charge and these cells don't, and the errors follow the defect's charge, by about 1 eV for each unit.", "definitions": "A level is the Fermi level at which two relaxed charges are equal in energy, whatever barrier lies between them. A vertical level keeps the atoms of its first charge, and has no attraction between electron and hole. Each method's edges are its own highest filled and lowest empty levels of the same cell with nothing added. They can be tail states, and they and the film's own traps can lie on the miscoordinated atoms that a fast quench leaves. U is the level at which a charge gains an electron less that at which it loses one. It is given only at sites where every carrier is on or beside the defect, and the spin on the W changes in both steps with no bond between anions made or broken, so its mean needn't be the difference of the mean levels. A carrier counts as spread if under about half of it lies in a sphere of 15 atoms' volume. So small a cell can't hold a shallow, hydrogen-like state. A state with no unpaired electron is spin-restricted. Each method has its own state of each charge, which is the lowest that it found, except that one with a spread carrier has to be 0.7 eV lower to count, and one with a carrier trapped elsewhere 0.5 eV. Charges that weren't tried can be lower, as the film itself can trap further carriers. A bond is any contact within 0.45 Å of the covalent radii's sum that no third atom bridges at over 80°. Formation energies have the Fermi level at the method's own valence edge, and exchange atoms with bcc W and grey Sn. They leave out what the glass itself gained, where undoing the defect shows a gain. If the W held all the change, its formal valence would be the charge plus 4. An atom's spin or share is that in its Voronoi cell.", "charges_tried": ["+2", "+1", "0", "−1"], "site": "2 of 6", "place_angstrom": [5.7, 1.81, 1.82], "bonds_of_the_Sn_that_was_there_in_r2scan": "O at 2.05, O at 2.06, O at 2.07, O at 2.13, O at 2.15, O at 2.15 Å", "the_host_cells_atoms_by_number_of_bonds_in_r2scan": {"O": {"2": 4, "3": 56, "4": 10}, "Sn": {"5": 3, "6": 23, "7": 9}}, "structure_before_relaxing_made_from_the_r2scan_host": {"lattice_angstrom": [[10.684, 0.079, 0.091], [0.08, 10.885, -0.534], [0.09, -0.547, 10.943]], "positions_angstrom": {"O1": [8.54, 5.95, 9.54], "O2": [9.64, 9.65, 10.54], "O3": [2.0, 9.59, 6.61], "O4": [3.53, 5.63, 8.74], "O5": [5.87, 1.41, 10.62], "O6": [6.85, 0.11, 1.26], "O7": [3.87, 0.98, 1.04], "O8": [8.91, 6.04, 1.43], "O9": [4.25, 3.49, 10.02], "O10": [4.95, 7.93, 4.09], "O11": [1.84, 1.67, 6.07], "O12": [7.99, 8.51, 0.15], "O13": [8.83, 10.23, 6.67], "O14": [2.06, 0.23, 3.37], "O15": [10.3, 2.63, 3.07], "O16": [9.16, 7.64, 7.23], "O17": [1.13, 5.46, -0.35], "O18": [10.37, 3.08, 8.44], "O19": [6.33, 6.54, 7.89], "O20": [7.32, 1.77, 6.34], "O21": [7.61, 7.57, 5.33], "O22": [5.47, 6.43, 10.62], "O23": [8.42, 0.75, 9.79], "O24": [5.09, 8.65, 7.17], "O25": [8.56, 5.65, 3.9], "O26": [0.25, 7.4, 5.25], "O27": [2.28, 2.73, 3.47], "O28": [2.45, 8.67, 4.12], "O29": [8.01, 2.98, 4.08], "O30": [2.71, 10.86, 9.08], "O31": [10.23, 0.19, 2.75], "O32": [5.16, 9.18, 9.87], "O33": [7.83, -0.03, 3.62], "O34": [2.99, 7.88, 9.74], "O35": [8.17, 4.74, 6.55], "O36": [3.17, 7.04, 6.53], "O37": [9.96, 8.47, 2.33], "O38": [4.56, 3.54, 1.83], "O39": [2.04, 3.08, 0.85], "O40": [3.33, 5.92, 1.43], "O41": [6.21, 5.95, 1.94], "O42": [7.56, 8.81, 8.74], "O43": [4.84, 2.38, 5.44], "O44": [2.49, 4.12, 6.51], "O45": [5.7, 3.92, 7.39], "O46": [1.6, 10.46, 0.39], "O47": [0.34, 8.66, 8.39], "O48": [0.48, 5.07, 2.32], "O49": [5.03, 0.73, 3.43], "O50": [10.56, 10.27, 4.71], "O51": [9.55, 3.29, 11.33], "O52": [2.69, 5.81, 3.93], "O53": [1.7, 7.96, 1.78], "O54": [6.39, -0.06, 8.2], "O55": [0.21, 0.35, 8.24], "O56": [5.79, 5.1, 4.61], "O57": [9.85, 1.99, 6.09], "O58": [2.15, 2.53, 8.98], "O59": [0.2, 1.68, 0.08], "O60": [10.86, 7.25, 10.48], "O61": [7.4, 2.97, 1.64], "O62": [6.3, 10.06, 5.16], "O63": [7.15, 8.34, 2.58], "O64": [0.75, 5.83, 7.62], "O65": [4.14, 1.62, 8.04], "O66": [10.81, 4.8, 5.43], "O67": [3.81, -0.05, 5.98], "O68": [7.86, 2.95, 8.66], "O69": [4.33, 9.07, 1.82], "O70": [6.73, 4.84, -0.43], "Sn71": [3.39, 7.47, 2.79], "Sn72": [6.72, -0.47, 10.16], "Sn73": [9.26, 6.26, 5.73], "Sn74": [3.28, 1.38, 4.55], "Sn75": [2.43, 4.4, 2.45], "Sn76": [11.27, 3.11, 10.31], "Sn77": [6.7, 6.65, 3.78], "Sn78": [5.98, 9.79, 3.19], "Sn79": [-0.05, 9.17, 6.4], "Sn80": [3.5, 9.87, 0.16], "Sn81": [9.11, 4.2, 2.53], "Sn82": [7.84, 2.51, 10.61], "Sn83": [1.68, 6.39, 9.24], "Sn84": [3.55, 2.18, -0.57], "Sn85": [7.34, 6.72, 0.41], "Sn86": [6.68, 3.61, 5.5], "Sn87": [8.7, 9.86, 1.45], "Sn88": [0.61, 3.25, 6.6], "Sn89": [1.08, 1.45, 1.98], "Sn90": [4.81, 7.34, 8.83], "Sn91": [10.78, 6.82, 1.3], "Sn92": [2.24, 0.61, 7.71], "Sn93": [4.94, 5.12, 0.56], "Sn94": [7.27, 4.88, 8.37], "Sn95": [0.85, 9.46, 3.05], "Sn96": [3.68, 8.76, 5.74], "Sn97": [0.62, 10.27, 9.58], "Sn98": [3.81, 3.76, 8.0], "Sn99": [8.89, 1.33, 7.81], "Sn100": [1.74, 5.98, 5.78], "Sn101": [5.56, 0.88, 6.69], "Sn102": [9.27, 7.87, 9.33], "Sn103": [7.16, 8.94, 6.75], "Sn104": [9.19, 1.29, 4.32], "W105": [5.7, 1.81, 1.82]}}, "gap_in_hse06_ev": 2.18, "gap_in_r2scan_ev": 1.09, "levels": [{"charges": "+2/+1", "above_valence_edge_in_hse06_ev": 2.55, "below_conduction_edge_in_hse06_ev": -0.37, "above_valence_edge_in_r2scan_ev": 1.76, "notes_on_hse06": ["Here it lies above the conduction edge, so charge +1 is at best metastable."]}, {"charges": "+1/0", "above_valence_edge_in_hse06_ev": null, "below_conduction_edge_in_hse06_ev": null, "notes_on_hse06": ["Here there is no value, as a carrier is spread over the cell at charge 0."]}, {"charges": "0/−1", "above_valence_edge_in_hse06_ev": null, "below_conduction_edge_in_hse06_ev": null, "notes_on_hse06": ["Here there is no value, as a carrier is spread over the cell at charge 0 and −1."]}], "vertical_levels": [{"from_charge": "+1", "to_charge": "+2", "above_valence_edge_in_hse06_ev": 1.26, "below_conduction_edge_in_hse06_ev": 0.91}], "states_in_hse06": [{"charge": "+2", "unpaired_electrons": 0, "lowest_of_the_charges_tried_at_fermi_levels": "throughout the gap", "formation_energy_in_r2scan_ev": -4.08, "correction_included_in_hse06_ev": 0.46, "bonds_of_the_added_W": "O at 1.82, O at 1.83, O at 1.86, O at 1.97, O at 2.02, O at 2.09 Å", "unpaired_electrons_tried_in_either_method": [0], "starts": {"HSE06": 1, "r²SCAN": 7}, "largest_force_ev_per_angstrom": 0.036, "relaxed_positions_of_atoms_that_moved_over_0.15_angstrom": {"O6": [6.59, 0.02, 1.18], "O15": [10.45, 2.67, 3.13], "O38": [4.81, 3.29, 1.7], "O40": [3.44, 5.8, 1.58], "O49": [5.18, 0.79, 3.29], "O51": [9.52, 3.2, 11.5], "O61": [7.26, 2.49, 1.57], "Sn75": [2.3, 4.47, 2.56], "Sn81": [9.29, 4.29, 2.65], "W105": [5.64, 1.66, 1.71]}}, {"charge": "+1", "unpaired_electrons": 1, "carriers": "on or beside the defect", "formation_energy_in_r2scan_ev": -2.32, "correction_included_in_hse06_ev": 0.13, "bonds_of_the_added_W": "O at 1.81, O at 1.96, O at 1.97, O at 2.00, O at 2.08, O at 2.10 Å", "atoms_with_most_spin": [{"atom": "W105", "spin": 0.73}], "unpaired_electrons_tried_in_either_method": [1], "starts": {"HSE06": 1, "r²SCAN": 7}, "largest_force_ev_per_angstrom": 0.027, "relaxed_positions_of_atoms_that_moved_over_0.15_angstrom": {"O5": [5.74, 1.35, 10.58], "O6": [6.6, 0.05, 1.24], "O29": [8.07, 3.1, 3.98], "O51": [9.48, 3.22, 11.47], "O61": [7.1, 2.67, 1.59], "Sn81": [9.35, 4.36, 2.64], "W105": [5.59, 1.68, 1.71]}}, {"charge": "0", "unpaired_electrons": 2, "carriers": "some spread over the cell", "bonds_of_the_added_W": "O at 1.81, O at 1.96, O at 1.97, O at 1.99, O at 2.08, O at 2.10 Å", "atoms_with_most_spin": [{"atom": "W105", "spin": 0.74}], "other_minima": [{"uncorrected_energy_over_this_in_hse06_ev": 0.12, "unpaired_electrons": 0}, {"uncorrected_energy_over_this_in_hse06_ev": 0.36, "unpaired_electrons": 0, "carriers": "some trapped elsewhere in the film"}], "unpaired_electrons_tried_in_either_method": [0, 2], "starts": {"HSE06": 5, "r²SCAN": 11}, "largest_force_ev_per_angstrom": 0.019, "relaxed_positions_of_atoms_that_moved_over_0.15_angstrom": {"O5": [5.73, 1.35, 10.58], "O6": [6.59, 0.05, 1.24], "O29": [8.06, 3.09, 3.99], "O51": [9.49, 3.21, 11.47], "O61": [7.09, 2.67, 1.59], "Sn81": [9.35, 4.35, 2.65], "W105": [5.58, 1.68, 1.71]}}, {"charge": "−1", "unpaired_electrons": 1, "carriers": "some spread over the cell", "bonds_of_the_added_W": "O at 1.81, O at 1.95, O at 1.97, O at 1.99, O at 2.08, O at 2.09 Å", "atoms_with_most_spin": [{"atom": "W105", "spin": 0.73}], "other_minima": [{"uncorrected_energy_over_this_in_hse06_ev": 0.35, "unpaired_electrons": 3}], "unpaired_electrons_tried_in_either_method": [1, 3], "starts": {"HSE06": 4, "r²SCAN": 13}, "largest_force_ev_per_angstrom": 0.019, "relaxed_positions_of_atoms_that_moved_over_0.15_angstrom": {"O5": [5.73, 1.36, 10.58], "O6": [6.57, 0.05, 1.25], "O51": [9.49, 3.21, 11.48], "O61": [7.08, 2.67, 1.6], "Sn81": [9.34, 4.35, 2.66], "W105": [5.57, 1.68, 1.71]}}]}